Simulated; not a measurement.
{"formula": "Cs4ThNp3Se8", "space_group": "R-3m", "property": "plasma frequency and Fermi velocity", "method": {"name": "r²SCAN+rVV10", "program": "The DFT code and BoltzTraP2 26.3.1", "known_error": "In our tests on 28 metals, its plasma frequencies missed the measured ones by 13% in the median and were mostly too high, most of all in the magnets Fe and FeSn, at 1.7 and 2.6 times the measured."}, "notes": ["BoltzTraP2 interpolated the bands from 49 irreducible k-points. The sums over the Fermi surface are at 300 K, without spin–orbit coupling. The plasma frequency is Drude's, unscreened. All electrons are taken to have one mean free path λ, which isn't calculated. Correlations that make electrons heavier are left out.", "In reality an actinide's 5f bands are much changed by spin–orbit coupling and by correlation, which are left out, so these figures are only a rough guide wherever those bands reach the Fermi level.", "These are the figures of the magnetic order that is given, and can change much with that order.", "The remaining notes are on the crystal's structure and ground state.", "A partly filled 5f shell has several states in r²SCAN, and a calculation can end in one that is up to 0.1 eV per atom above the lowest, with another gap and another ranking of the magnetic orders. In our tests, r²SCAN's volumes for metals with moments on uranium, plutonium or americium ran from 6% too small to 15% too large.", "The ground state's moments on neptunium are the spins alone, without the orbital moments that spin–orbit coupling brings. The real moments on neptunium, and their order, may be quite different, and in many such metals they vanish.", "r²SCAN+rVV10 can give a metal moments that are too large, or that the real one lacks, and can choose the wrong order."], "caution": "The crystal's structure or ground state is in some doubt; see the notes after the results.", "values": {"plasma_frequency_eV": 1.49, "rms_fermi_velocity_1e5_m_per_s": 2.89, "resistivity_times_mean_free_path_1e-16_ohm_m2": 68.5, "lowest_plasma_frequency_eV": 1.17, "highest_plasma_frequency_eV": 1.62, "resistivity_times_mean_free_path_along_best_axis_1e-16_ohm_m2": 59.4, "resistivity_times_mean_free_path_along_worst_axis_1e-16_ohm_m2": 99.1, "spin_polarisation_of_current_percent": 76}, "structure": {"cell": {"a": 8.633, "c": 25.072}, "sites": [["Cs", "3a", 0, 0, 0], ["Cs", "9e", 0.5, 0, 0], ["Th", "3b", 0, 0, 0.5], ["Np", "9d", 0.5, 0, 0.5], ["Se", "6c", 0, 0, 0.2304], ["Se", "18h", 0.1648, 0.8352, 0.5641]], "relaxed_in": "r²SCAN+rVV10", "starting_structure": "a calculated one from the Alexandria database"}, "ground_state": {"method": "r²SCAN+rVV10", "program": "dft", "energy_above_hull_meV_per_atom": 0, "magnetic_order": "ferromagnetic"}, "notes_on_the_results": {"notes": ["The plasma frequency is 1.62 eV in the ab plane and 1.17 along c, with a root mean square of 1.49.", "The resistivity times λ is 59.4 × 10⁻¹⁶ Ω m² in the ab plane and 99.1 along c, with a harmonic mean of 68.5.", "The mean plasma frequency is 1.39 eV for the majority spin and 0.52 eV for the minority spin, which add in squares. In these sums the two spins have 0.28 and 0.06 states per eV and atom, with root-mean-square velocities of 2.98 and 2.41 × 10⁵ m/s. With one relaxation time, the current's spin polarisation is 76%, in favour of the majority spin.", "The remaining notes are on the crystal's structure and ground state.", "The ground state's Fermi level lies about 0.5 eV above a gap of about 0.6 eV, with 1 electron between them for every 16 atoms. DFT can miss strong correlation in the 5f bands of neptunium, so the real states at the Fermi level may be quite different.", "Spin–orbit coupling takes the ground state's density of states at the Fermi level from 0.34 to 0.41 per eV per atom."]}, "run_times": {"this_property": ["r²SCAN+rVV10 single point with band energies, with its SCF unconverged, 4 runs (16 atoms, 8×8×8 k-mesh, spin-polarised): from 4.4 min (bands at 28 k-points) to 18 min (bands at 49 k-points) on 16 vCPUs, summing to 48 min.", "r²SCAN+rVV10 single point with band energies, 7 runs (16 atoms, 8×8×8 k-mesh, spin-polarised): from 12 min (bands at 49 k-points) to 25 min (bands at 320 k-points) on 32 vCPUs (Intel Xeon), summing to 1.9 h.", "BoltzTraP2, band interpolation and Boltzmann transport, 2 runs (16 atoms, 9 bands): 2 s (28 irreducible k-points) and 4 s (49 irreducible k-points) on 4 vCPUs.", "Together these used 73 vCPU-hours."]}}